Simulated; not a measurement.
{"formula": "Rb2PdI2Br4", "space_group": "I4/mmm", "property": "Seebeck coefficient against doping and temperature", "of": {"carriers": "holes"}, "method": {"name": "Boltzmann equation at a constant relaxation time, on r²SCAN's bands with spin–orbit coupling and without rVV10", "program": "The DFT code and BoltzTraP2 26.3.1", "known_error": "In our tests on 18 doped crystals with gaps under 1 eV in r²SCAN, it missed 76 measured coefficients by 24 μV/K in the median, and nine in ten by under 100."}, "notes": ["The undoped values hang on the gap, and the coefficient above all on the assumption that electrons and holes have the same relaxation time. At 300 K they hold only for a perfect crystal, since a real one's defects can outnumber so few carriers.", "Each mass is that of one parabolic band with as many holes and the same conductivity or Seebeck coefficient. Those are of the holes alone, and count the undoped crystal's own among them.", "The values without an axis are for grains of all orientations side by side.", "While one sign of carrier conducts, the coefficient depends on how the relaxation time changes with energy, and not on its length. The second set of values has scattering in proportion to the density of states, which in doped crystals missed measurements by more, nearly always falling short, and sometimes had the wrong sign.", "Doping only moves the Fermi level in the static crystal's bands, which is crude at 10²¹ per cm³. Phonon drag and polarons are left out, and whether the crystal can be so doped or so heated isn't calculated.", "The remaining notes are on the crystal's structure and ground state.", "With spin–orbit coupling a gap in r²SCAN+rVV10 is usually too narrow, so it needn't be nearer the real one than the gap without."], "caution": "Some of these results are doubtful; see the notes after them.", "values": {"net_doping_per_cm3": [1e+18, 1e+19, 1e+20, 1e+21], "seebeck_coefficient_microvolt_per_K": {"300 K": [485, 314, 153, 57], "600 K": [-275, 86, 249, 103], "900 K": [-244, -214, 163, 136]}, "seebeck_coefficient_with_scattering_by_density_of_states_microvolt_per_K": {"300 K": [358, 239, 75, 30], "600 K": [-311, -217, 136, 50], "900 K": [-231, -240, -102, 76]}, "seebeck_coefficient_by_axis_microvolt_per_K": {"a": {"300 K": [498, 307, 146, 55], "600 K": [152, 362, 246, 91], "900 K": [119, 182, 275, 114]}, "c": {"300 K": [468, 323, 161, 59], "600 K": [-347, -74, 254, 115], "900 K": [-290, -278, 82, 156]}}, "conductivity_over_relaxation_time_1e18_per_ohm_m_s": {"300 K": [0.025, 0.25, 2.2, 17], "600 K": [0.45, 0.35, 2.0, 16], "900 K": [2.5, 2.1, 2.1, 14]}, "conductivity_over_relaxation_time_by_axis_1e18_per_ohm_m_s": {"a": {"300 K": [0.022, 0.21, 1.9, 13], "600 K": [0.098, 0.19, 1.6, 12], "900 K": [0.42, 0.45, 1.3, 9.8]}, "c": {"300 K": [0.033, 0.31, 3.0, 25], "600 K": [1.2, 0.65, 2.8, 24], "900 K": [6.7, 5.5, 3.6, 22]}}, "undoped_seebeck_coefficient_microvolt_per_K": {"300 K": -466, "600 K": -299, "900 K": -247}, "undoped_seebeck_coefficient_with_scattering_by_density_of_states_microvolt_per_K": {"300 K": -539, "600 K": -306, "900 K": -230}, "undoped_seebeck_coefficient_by_axis_microvolt_per_K": {"a": {"300 K": 69, "600 K": 92, "900 K": 111}, "c": {"300 K": -558, "600 K": -355, "900 K": -290}}, "undoped_conductivity_over_relaxation_time_1e18_per_ohm_m_s": {"300 K": 0.0096, "600 K": 0.51, "900 K": 2.6}, "undoped_conductivity_over_relaxation_time_by_axis_1e18_per_ohm_m_s": {"a": {"300 K": 0.0021, "600 K": 0.096, "900 K": 0.41}, "c": {"300 K": 0.025, "600 K": 1.3, "900 K": 6.8}}, "undoped_carriers_of_each_sign_per_cm3": {"300 K": 5e+16, "600 K": 3e+18, "900 K": 1.7e+19}, "fermi_level_below_the_valence_band_top_eV": {"300 K": [-0.09, -0.02, 0.06, 0.21], "600 K": [-0.18, -0.12, 0.01, 0.19], "900 K": [-0.2, -0.18, -0.06, 0.16]}, "conductivity_mass_in_electron_masses": {"300 K": [1.1, 1.1, 1.3, 1.6], "600 K": [1.4, 1.4, 1.4, 1.8], "900 K": [1.7, 1.7, 1.7, 2.0]}, "seebeck_mass_in_electron_masses": {"300 K": [1.1, 1.1, 1.4, 1.9], "600 K": [1.5, 1.6, 1.6, 1.9], "900 K": [1.7, 1.7, 1.7, 1.8]}, "highest_power_factor_over_relaxation_time_1e10_W_per_m_K2_s": {"300 K": 7.5, "600 K": 18, "900 K": 26}, "doping_at_that_power_factor_per_cm3": {"300 K": 5e+20, "600 K": 5e+20, "900 K": 8e+20}, "seebeck_coefficient_at_that_power_factor_microvolt_per_K": {"300 K": 90, "600 K": 140, "900 K": 152}, "with_a_coefficient_of_at_least_100_microvolt_per_K": {"highest_power_factor_over_relaxation_time_1e10_W_per_m_K2_s": {"300 K": 7.3}, "doping_at_that_power_factor_per_cm3": {"300 K": 4e+20}, "seebeck_coefficient_at_that_power_factor_microvolt_per_K": {"300 K": 100}}, "gap_of_these_bands_eV": 0.29}, "structure": {"cell": {"a": 8.266, "c": 8.796}, "sites": [["Rb", "4d", 0, 0.5, 0.25], ["Pd", "2a", 0, 0, 0], ["I", "4e", 0, 0, 0.3364], ["Br", "8h", 0.2101, 0.2101, 0]], "relaxed_in": "r²SCAN+rVV10", "starting_structure": "a measured one from the Crystallography Open Database"}, "ground_state": {"method": "r²SCAN+rVV10", "program": "dft", "energy_above_hull_meV_per_atom": 7, "magnetic_order": "none"}, "notes_on_the_results": {"notes": ["The undoped crystal's own electrons and holes change the coefficient by 10 μV/K or more up to 10¹⁸ per cm³ at 300 K, up to 10¹⁹ at 600 K and up to 10²⁰ at 900 K, and the second set's often at heavier doping and lower temperature too. Those values, of which some even have their sign reversed, hang on the gap, and on giving electrons and holes the same relaxation time. r²SCAN usually makes a gap too narrow. HSE06 gives these bands a gap of 0.85 eV.", "The bands have a gap of 0.29 eV, against a gap of 0.50 eV without spin–orbit coupling.", "Within 0.3 eV of their top, the valence bands have maxima at Γ (one valley) and at Γ (one valley, 0.27 eV lower).", "The sums count the calculated bands' states within 1.2 eV of the band edges, with BoltzTraP2's limit on the Fermi function's argument (fd._FD_XMAX) set to 60. For the second set, our script finds the mean squared velocity at each energy in bins of 0.005 meV, on up to eight randomly shifted k-meshes.", "BoltzTraP2 interpolated the bands from 192 k-points that symmetry leaves distinct, and misses further points near the edges by about 1 meV. As a check, the sums were repeated with those further points in the interpolation, and on a coarser mesh of the interpolated bands, each time with other random shifts. That changes the given tables of Seebeck coefficients and conductivities by 5% or less, with a coefficient's size taken as at least 86 μV/K and at most 500.", "The highest power factor is sought among the dopings of 10¹⁷ to 10²¹ per cm³ that give the coefficient the carriers' own sign, and leave the Fermi level within 0.5 eV of the gap. At 300 K its coefficient is under 100 μV/K in size, so the carriers' own conduction of heat would leave a poor thermoelectric.", "The remaining notes are on the crystal's structure and ground state.", "Its volume ends 6% smaller than in the measured structure from which it began, which is beyond the usual error.", "In r²SCAN+rVV10, a gap as narrow as this crystal's is often half the real one, or less."]}, "run_times": {"this_property": ["r²SCAN single point, 2 runs (9 atoms): 8 s (32 k-points) and 11 s (5×5×5 k-mesh) on 4 vCPUs (AMD EPYC).", "r²SCAN single point with band energies, 2 runs (9 atoms, 72 k-points): 10 s (bands at 10 k-points) and 24 s (bands at 57 k-points) on 4 vCPUs (AMD EPYC).", "r²SCAN+SOC single point with band energies, 4 runs (9 atoms, 4×4×4 k-mesh): from 11 s (bands at 18 k-points) to 24 s (bands at 87 k-points) on 16 vCPUs (AMD EPYC), summing to 72 s.", "BoltzTraP2, band interpolation and Boltzmann transport, 3 runs (9 atoms, 7 bands): from 17 s to 33 s (both of those: 192 irreducible k-points) on 4 vCPUs (Intel Xeon), summing to 74 s.", "BoltzTraP2, band interpolation and search for valleys (9 atoms, 7 bands, 192 irreducible k-points): 5 s on 4 vCPUs (AMD EPYC).", "Together these used 28 vCPU-minutes."]}}